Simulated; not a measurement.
{"property": "how strain changes a hop's barrier", "host": "3C-SiC", "formula": "SiC", "defect": "an interstitial Al", "symbol": "Al_i", "method": "Plane-wave PAW DFT, in a supercell of 256 sites with one k-point away from Γ, Gaussian smearing of 0.01 eV and no symmetry, at 0 K and without vibrations, dispersion or spin–orbit coupling. The starts are the lowest form and the highest saddle of the lowest path for long-range travel that a search with elastic bands had found in r²SCAN, without strain and with an older build. r²SCAN relaxed the atoms to 0.005 eV/Å without strain, and to 0.01 at each strain of the series. The saddle, to twice those forces, came from a minimum-mode search that tested its curvature and order once but not its ends, and was mostly followed by relaxations across that mode and our own Newton steps along it. HSE06 and PBEsol each moved the atoms again, without strain. Each method has its own lattice and elastic constants, and its cutoff's middle is 450 eV in r²SCAN, 390 eV in HSE06 and 390 eV in PBEsol. Each relaxed cell was searched for lower electronic states. A strained one starts from the unstrained structure and magnetic order, so another form may come lower under strain. Dipoles come from the stress less the perfect supercell's, averaged over the defect's own symmetry. Charged formation energies have Kumagai and Oba's correction, with r²SCAN's static permittivity and its slope in the strain. Their dipoles take the band edge's own slope, in place of the program's estimated offset. A barrier is a plain difference of energies.", "known_error": "This kind missed its check against measurements. The main methods missed five measured migration volumes, all small, by 93% of their mean size on average. Only one was in a host with a gap, germanium, where r²SCAN has the right sign but over twice the size. No saddle's anisotropy was checked. A migration volume can depend on the supercell's size, mostly in oxides and Ge. In r²SCAN a larger supercell changed 13 of 77 migration volumes by over 10% and 0.5 Å³, with a median of 19% among those. Ten of them were among the 32 in oxides, and two among the five in Ge.", "definitions": "Strain and stress are positive in tension. The conventional cell's a lies along x and its b in the plane of x and y, and tensors are listed as xx, yy, zz, yz, xz and xy. The elastic dipole is minus the formation energy's slope in the strain, with the atoms' chemical potentials fixed. The relaxation volume is that energy's slope in the pressure, where 1 Å³ is 6.24 meV/GPa. It's the crystal's change of volume at a fixed number of sites. An atom's listed neighbours are only its nearest, and may leave out bonds that are over about a tenth longer. A charged defect's values depend on where its electrons go, and have the Fermi level tied to the valence band's top unless they name the conduction band. Where a strain splits either edge, dipoles and slopes take its mean. The barrier is the saddle's energy over the lowest form's, which needn't lie beside it, and leaves out the defect's formation. The migration dipole is the saddle's less the mean over the lowest form's orientations, and a positive migration volume means that pressure raises the barrier. Under biaxial strain the crystal is a film on the named plane with a free face, and under uniaxial stress a bar along the named direction with free sides, both by linear elasticity. Slopes are for the printed orientation under each equivalent plane or direction. The series takes at each sign the one that lowers the energy most, as if the defect could turn, and does so for the form and the saddle separately, so it gives the easiest copy of this hop, which needn't be enough for long-range travel. The barrier's slopes hold only while a strain splits the lowest form's orientations by less than kT.", "notes": ["This charge needn't be the stable one at a given Fermi level."], "host_crystal": {"space_group": "F-43m", "a_b_c_Å": {"r²SCAN": [4.357, 4.357, 4.357], "HSE06": [4.349, 4.349, 4.349], "PBEsol": [4.356, 4.356, 4.356]}, "volume_per_atom_Å3": {"r²SCAN": 10.34, "HSE06": 10.28, "PBEsol": 10.33}, "bulk_modulus_GPa": {"r²SCAN": 226, "HSE06": 232, "PBEsol": 221}, "elastic_constants_in_r²SCAN_GPa": {"C11": 413, "C12": 133, "C44": 260}, "band_gap_eV": {"r²SCAN": 1.72, "HSE06": 2.22, "PBEsol": 1.24}, "gap_under_pressure_meV_per_GPa": {"r²SCAN": -2.8, "HSE06": -2.6, "PBEsol": -4.0}}, "lowest_form": {"charge": 3, "net_spin_μB": 0, "structure_in_r²SCAN": {"point_group_within_0.04_Å": "-43m", "in_words": "One Al lies between the sites, with 4 C at 1.89 Å and 6 Si at 2.38 Å.", "nearest_atoms_Å": ["Al 0.00 0.00 0.00", "C -1.09 -1.09 -1.09", "C 1.09 1.09 -1.09", "C 1.09 -1.09 1.09", "C -1.09 1.09 1.09", "Si 0.00 0.00 2.38", "Si 0.00 0.00 -2.38", "Si 0.00 -2.38 0.00", "Si 2.38 0.00 0.00", "Si -2.38 0.00 0.00", "Si 0.00 2.38 0.00"]}, "Bader_charges_and_volumes_in_r²SCAN": "Al +2.47 e and 3.0 Å³; the perfect host's C -2.89 e and 16.4 Å³; the perfect host's Si +2.89 e and 4.2 Å³", "elastic_dipole_eV": {"r²SCAN": [16.3, 16.3, 16.3, 0.0, 0.0, 0.0], "HSE06": [15.8, 15.8, 15.8, 0.0, 0.0, 0.0], "PBEsol": [16.2, 16.2, 16.2, 0.0, 0.0, 0.0]}, "relaxation_volume_Å3": {"r²SCAN": 11.5, "HSE06": 10.9, "PBEsol": 11.7}, "relaxation_volume_with_the_Fermi_level_at_the_conduction_band_Å3": {"r²SCAN": 10.2, "HSE06": 9.7, "PBEsol": 9.8}}, "saddle": {"charge": 3, "net_spin_μB": 0, "structure_in_r²SCAN": {"point_group_within_0.04_Å": "3m", "in_words": "One Al lies between the sites, with 3 C at 1.89 Å and 3 Si at 2.16 Å. The host's other largest moves are Si by 0.38 Å, Si by 0.38 Å and Si by 0.38 Å.", "nearest_atoms_Å": ["Al 0.00 0.00 0.00", "C -0.43 -1.79 -0.43", "C 1.79 0.43 -0.43", "C -0.43 0.43 1.79", "Si 0.79 -0.79 -1.85", "Si -1.85 -0.79 0.79", "Si 0.79 1.85 0.79"]}, "Bader_charges_and_volumes_in_r²SCAN": "Al +2.44 e and 3.3 Å³", "elastic_dipole_eV": {"r²SCAN": [18.7, 18.7, 18.7, 4.7, -4.7, 4.7], "HSE06": [18.0, 18.0, 18.0, 4.7, -4.7, 4.7], "PBEsol": [18.4, 18.4, 18.4, 4.5, -4.5, 4.5]}, "relaxation_volume_Å3": {"r²SCAN": 13.3, "HSE06": 12.4, "PBEsol": 13.3}, "relaxation_volume_with_the_Fermi_level_at_the_conduction_band_Å3": {"r²SCAN": 11.9, "HSE06": 11.2, "PBEsol": 11.4}}, "hop": {"largest_moves_between_its_ends": "Al by (-1.1, 1.1, -1.1) Å", "barrier_eV": {"r²SCAN": 3.05, "HSE06": 3.09, "PBEsol": 2.85}, "migration_dipole_eV": {"r²SCAN": [2.5, 2.5, 2.5, 4.7, -4.7, 4.7], "HSE06": [2.2, 2.2, 2.2, 4.7, -4.7, 4.7], "PBEsol": [2.2, 2.2, 2.2, 4.5, -4.5, 4.5]}, "migration_volume_Å3": {"r²SCAN": 1.7, "HSE06": 1.5, "PBEsol": 1.6}, "slopes_of_the_barrier": {"meV_per_%_of_biaxial_strain": {"(0 0 1), (0 1 0), (1 0 0)": {"r²SCAN": -33, "HSE06": -30, "PBEsol": -29}}, "meV_per_%_of_strain_under_uniaxial_stress": {"[1 1 0], [1 0 -1], [0 1 1]": {"r²SCAN": -62, "HSE06": -60, "PBEsol": -57}, "[1 -1 0], [0 1 -1], [1 0 1]": {"r²SCAN": 26, "HSE06": 29, "PBEsol": 27}}}, "classical_rates_with_an_assumed_prefactor_of_1e13_per_s": {"at_400_°C": {"log10_of_hops_per_s": {"r²SCAN": -9.9, "HSE06": -10.2, "PBEsol": -8.3}, "factor_at_1_GPa_of_pressure": {"r²SCAN": 0.83, "HSE06": 0.85, "PBEsol": 0.84}, "range_of_the_methods_in_decades": 1.8}, "at_1000_°C": {"log10_of_hops_per_s": {"r²SCAN": 0.9, "HSE06": 0.8, "PBEsol": 1.7}, "factor_at_1_GPa_of_pressure": {"r²SCAN": 0.91, "HSE06": 0.92, "PBEsol": 0.91}, "range_of_the_methods_in_decades": 1.0}}}, "agreement_of_the_methods": "Each of the defect's volumes and slopes has 3 methods. Of the 8 that aren't close to zero, they agree on every sign, and their range is a median 7% of the largest size.", "series_in_r²SCAN": {"hydrostatic_pressure": {"volume_change_%": [-1.5, 0.0, 1.5], "pressure_GPa": [3.5, 0.0, -3.29], "lowest_form": {"mean_distance_from_Al_to_its_4_nearest_C_Å": [1.881, 1.889, 1.897]}, "saddle": {"mean_distance_from_Al_to_its_3_nearest_C_Å": [1.881, 1.893, 1.905]}, "barrier_eV": [3.089, 3.052, 3.016]}, "biaxial_strain_on_(0 0 1)_unless_another_is_named": {"strain_%": [-2.0, -1.0, 0.0, 1.0, 2.0], "stress_GPa": [-9.86, -4.76, 0.0, 4.44, 8.59], "volume_change_per_unit_strain": 1.35, "lowest_form": {"mean_distance_from_Al_to_its_4_nearest_C_Å": [1.874, 1.882, 1.889, 1.897, 1.904]}, "saddle": {"mean_distance_from_Al_to_its_3_nearest_C_Å": [1.872, 1.882, 1.893, 1.903, 1.915]}, "barrier_eV": [3.098, 3.08, 3.052, 3.014, 2.965]}, "uniaxial_stress_along_[1 1 0]_unless_another_is_named": {"strain_%": [-1.0, 0.0, 1.0], "stress_GPa": [-5.02, 0.0, 4.75], "volume_change_per_unit_strain": 0.72, "lowest_form": {"mean_distance_from_Al_to_its_4_nearest_C_Å": [1.885, 1.889, 1.893]}, "saddle": {"direction": ["[1 -1 0]", null, "[1 1 0]"], "mean_distance_from_Al_to_its_3_nearest_C_Å": [1.889, 1.893, 1.901]}, "barrier_eV": [3.021, 3.052, 2.99]}}, "run_times": ["r²SCAN relaxation and search for lower states of the perfect supercell, in the DFT code (256 atoms): 128 s on 8 vCPUs (AMD EPYC).", "r²SCAN relaxation and search for lower states, in the DFT code (257 atoms): 270 s on 8 vCPUs (AMD EPYC).", "r²SCAN relaxations and searches for lower states under strain of the perfect supercell, in the DFT code, 4 runs (256 atoms): 185 to 391 s each on 8 vCPUs (AMD EPYC).", "r²SCAN relaxations and searches for lower states under strain, in the DFT code (257 atoms): 1,489 s on 8 vCPUs (AMD EPYC).", "r²SCAN saddle search and search for lower states, in the DFT code (257 atoms): 885 s on 8 vCPUs (AMD EPYC).", "r²SCAN saddle searches and searches for lower states under strain, in the DFT code (257 atoms): 1,340 s on 8 vCPUs (AMD EPYC).", "HSE06 relaxation and search for lower states of the perfect supercell, in the DFT code (256 atoms): 32 s on one H200.", "HSE06 relaxation and search for lower states, in the DFT code (257 atoms): 37 s on one H200.", "HSE06 saddle search and search for lower states, in the DFT code (257 atoms): 39 s on one H200.", "PBEsol relaxation and search for lower states of the perfect supercell, in the DFT code (256 atoms): 73 s on 8 vCPUs (AMD EPYC).", "PBEsol relaxation and search for lower states, in the DFT code (257 atoms): 112 s on 8 vCPUs (AMD EPYC).", "PBEsol saddle search and search for lower states, in the DFT code (257 atoms): 128 s on 8 vCPUs (AMD EPYC)."]}